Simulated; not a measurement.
{"formula": "KBaFeO3", "space_group": "Cmce", "property": "band gap", "method": {"name": "HSE06, without phonons or spin–orbit coupling", "program": "dft", "known_error": "In our tests on 44 magnetic insulators of 3d metals, HSE06 missed the measured gap, mostly an edge of absorption, by 0.7 eV on average, and was usually too wide."}, "notes": ["Whether the gap is direct is judged in the zone of the magnetic cell, which is twice as large as the crystal's primitive cell and folds its bands.", "Excitations within a partly filled d shell can absorb light far below this gap.", "The remaining notes are on the crystal's structure and ground state.", "r²SCAN+U can choose the wrong magnetic order, or give one to a crystal that really has none."], "values": {"band_gap_eV": 4.45, "gap_type": "direct", "least_direct_gap_eV": 4.45, "sizes_of_the_largest_moments_within_atomic_spheres_μB": {"Fe": 3.7, "O": 0.21}}, "structure": {"cell": {"a": 5.813, "b": 11.56, "c": 12.803}, "sites": [["K", "8f", 0, 0.0479, 0.1416], ["Ba", "8f", 0, 0.1434, 0.5808], ["Fe", "8f", 0, 0.2304, 0.3365], ["O", "8e", 0.25, 0.2685, 0.25], ["O", "8f", 0, 0.0753, 0.3764], ["O", "8f", 0, 0.1703, 0.9511]], "relaxed_in": "r²SCAN+U (U = 2.5 eV on Fe)", "starting_structure": "a measured one from the Crystallography Open Database"}, "ground_state": {"method": "r²SCAN+U", "program": "dft", "energy_above_hull_meV_per_atom": 0, "band_gap_eV": 3.34, "magnetic_order": "antiferromagnetic"}, "run_times": {"this_property": ["HSE06 single point with band energies (48 atoms, 8 k-points, bands at 7 k-points, spin-polarised): 2.1 min on 32 vCPUs (AMD EPYC)."]}}